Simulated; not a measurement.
{"formula": "Cs3Rb2NpS6", "space_group": "C2/m", "property": "effective masses", "method": {"name": "r²SCAN+rVV10 without spin–orbit coupling or phonons, as the bare bands' conductivity masses, averaged over each edge's carriers at 300 K", "program": "The DFT code and BoltzTraP2 26.3.1"}, "notes": ["A carrier's mass is the harmonic mean over directions.", "The distance to the next band is the least at one k-point, among the states within 0.1 eV of the edge.", "A density-of-states mass gives the effective density of states at 300 K, and can lie under the conductivity mass where a band isn't parabolic.", "Values are capped at 50 mₑ. A heavier mass is only rough, and the interpolation's noise can make it far too light.", "In reality an actinide's 5f bands are much changed by spin–orbit coupling and by correlation, which are left out, so the figures for any edge that is made of them are only a rough guide.", "Coordinates of k are in the reciprocal axes of the conventional cell.", "The remaining notes are on the crystal's structure and ground state.", "With spin–orbit coupling a gap in r²SCAN+rVV10 is usually too narrow, so it needn't be nearer the real one than the gap without."], "caution": "Some of these results are doubtful; see the notes after them.", "values": {"electron_mass_mₑ": "over 50", "electron_masses_by_direction_mₑ": {"at 4° from c": "over 50", "along b": "over 50", "at 4° from the normal to the bc plane": "over 50"}, "electron_density_of_states_mass_mₑ": 30, "effective_density_of_conduction_states_at_300_K_per_cm3": 4.2e+21, "conduction_bottom_at": "zone-boundary point k = (0, 1, 0.5)", "distance_to_the_next_conduction_band_eV": 0.38, "hole_mass_mₑ": 5.0, "hole_masses_by_direction_mₑ": {"at 15° from the normal to the ab plane": 3.1, "at 15° from a": 5.0, "along b": 12}, "hole_density_of_states_mass_mₑ": 11, "effective_density_of_valence_states_at_300_K_per_cm3": 8.8e+20, "valence_top_at": "zone-boundary point k = (0, 1, 0.5)", "distance_to_the_next_valence_band_eV": 0.0}, "structure": {"cell": {"a": 7.962, "b": 13.475, "c": 7.959, "beta": 108.64}, "sites": [["Cs", "2a", 0, 0, 0], ["Cs", "4g", 0, 0.3161, 0], ["Rb", "4h", 0, 0.1629, 0.5], ["Np", "2d", 0, 0.5, 0.5], ["S", "4i", 0.3121, 0, 0.7009], ["S", "8j", 0.1937, 0.3684, 0.6893]], "relaxed_in": "r²SCAN+rVV10", "starting_structure": "a calculated one from the Alexandria database"}, "ground_state": {"method": "r²SCAN+rVV10", "program": "dft", "energy_above_hull_meV_per_atom": 123, "magnetic_order": "none"}, "notes_on_the_results": {"notes": ["Electrons, whose edge lies at the zone-boundary point k = (0, 1, 0.5): 2500 mₑ at 4° from c, 3900 along b and 4000 at 4° from the normal to the bc plane, with a harmonic mean of 3300. Their density-of-states mass, with all bands and valleys, is 30.4 mₑ. At the edge's own wavevector, the next band lies 0.46 eV higher. Among the states within 0.1 eV of the edge, that vertical distance falls to about 0.38 eV.", "The gap of these bands, 0.63 eV, is well under HSE06's with spin–orbit coupling, 1.51, so their edges may be other states than the real ones, or have other shapes.", "The remaining notes are on the crystal's structure and ground state.", "At its size, the gap in r²SCAN+rVV10 is typically 20 to 40% too narrow, by our tests, and can be under half the real one."], "on_the_method": {"known_error": "We have no test on bands as narrow as its electrons' and holes', whose masses depend strongly on the functional, and whose real carriers often hop as small polarons."}}, "run_times": {"this_property": ["r²SCAN+rVV10 single point with band energies, 6 runs (12 atoms, 63 k-points): from 21 s (bands at 46 k-points) to 65 s (bands at 320 k-points) on 16 vCPUs, summing to 4.2 min.", "BoltzTraP2, band interpolation and Boltzmann transport (12 atoms, 7 bands, 571 irreducible k-points): 20 s on 4 vCPUs (Intel Xeon).", "Together these used 69 vCPU-minutes."]}}